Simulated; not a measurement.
{"formula": "Ba2HgCrO6", "space_group": "P-1", "property": "Bader charges", "method": {"name": "r²SCAN, with Bader's analysis of the density", "program": "our DFT code", "known_error": "In our tests on over 100 crystals, our DFT code's and VASP's mean charges of an element differed by 0.01 e in the median, and by about 0.3 e at most, in perchlorates, where our DFT code's match a calculation with all the electrons."}, "notes": ["Sites are numbered by element in the order of the structure's list, and are given only where an element's atoms differ by 0.05 e or more.", "A Bader charge is not an oxidation state: in a salt it's usually smaller, and in an alloy it also counts how the atoms share the space.", "Our own script averages the atoms' charges, and gives any maximum of the density on a bond between two like atoms of a non-metal or metalloid to those atoms.", "The values leave out spin–orbit coupling.", "The remaining notes are on the crystal's structure and ground state.", "The gap in r²SCAN is typically 20 to 30% too narrow, by our tests."], "values": {"mean_charges_e": {"Ba": 1.63, "Hg": 0.85, "Cr": 2.16, "O": -1.04}, "charges_of_unlike_sites_e": {"O1": -1.18, "O2": -1.02, "O3": -0.96, "O4": -0.97, "O5": -0.97, "O6": -1.18}, "mean_basin_volumes_Å3": {"Ba": 25.0, "Hg": 26.6, "Cr": 7.3, "O": 16.6}}, "structure": {"cell": {"a": 6.434, "b": 7.441, "c": 8.321, "alpha": 83.64, "beta": 85.1, "gamma": 68.18}, "sites": [["Ba", "2i", 0.2122, 0.223, 0.1212], ["Ba", "2i", 0.245, 0.2685, 0.6311], ["Hg", "2i", 0.2807, 0.7133, 0.1302], ["Cr", "2i", 0.2655, 0.7942, 0.6225], ["O", "2i", 0.0406, 0.6094, 0.1304], ["O", "2i", 0.1106, 0.6685, 0.589], ["O", "2i", 0.1515, 0.9245, 0.7756], ["O", "2i", 0.2881, 0.9409, 0.4652], ["O", "2i", 0.4773, 0.3503, 0.3372], ["O", "2i", 0.4908, 0.1693, 0.8731]], "relaxed_in": "r²SCAN", "starting_structure": "a calculated one from the Open Quantum Materials Database"}, "ground_state": {"method": "r²SCAN", "program": "our DFT code", "energy_above_hull_meV_per_atom": 17, "magnetic_order": "none"}, "run_times": {"this_property": ["Our DFT code, r²SCAN single point with Bader charges (20 atoms, 120 k-points): 27 s on 16 vCPUs (Intel Xeon)."]}}